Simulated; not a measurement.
{"title": "On fluorinated rutile SnO₂(110), with 9.3 F per nm², one Sn atom takes 4 hfac in exchange for the surface's halide", "sort": "ligand exchange", "process": "A model of a step in thermal atomic layer etching. Materials and reagents are varied systematically, so this pair needn't be a known or workable etch.", "surface": "fluorinated rutile SnO₂(110), with 9.3 F per nm². The reacting atom is one of the top Sn atoms, chosen for its bonds to F. It starts with 5 O and 1 F as neighbours, of which 1 F is terminal.", "notation": "Each energy is that of its equation's right side less the left, so it's negative where energy is released. What isn't in square brackets is a gas. hfac is hexafluoroacetylacetonate.", "series": [{"series": "On fluorides and fluorinated surfaces, a metal atom takes 4 hfac in exchange for the surface's halide", "what_changes": "the surface", "here": "fluorinated rutile SnO₂(110), with 9.3 F per nm²"}, {"series": "On fluorinated rutile SnO₂(110), with 9.3 F per nm², one Sn atom takes 4 of an anionic ligand in exchange for the surface's halide", "what_changes": "the ligand", "here": "hfac"}, {"series": "On fluorinated rutile SnO₂(110), with 9.3 F per nm², one Sn atom takes one hfac after another", "what_changes": "their number", "here": 4}, {"series": "On fluorides and fluorinated surfaces, a metal atom takes as many hfac as its valence", "what_changes": "the surface", "here": "fluorinated rutile SnO₂(110), with 9.3 F per nm²"}], "method": {"slab": "The slab was cut from the bulk crystal, with 4 trilayers, of which the lowest 2 are held. Some of the top layer's O were each exchanged for two F, at places that were sought with the learned potential PET-MAD and ranked in r²SCAN+rVV10. Its back has the same ending, which is held too. For this record DFT relaxed all but the 78 held atoms of the slab's 156 (Sn₄₈O₈₄F₂₄), in a periodic cell of 11.71 by 11.71 Å at 70° (1.29 nm²) that is 35 Å high.", "dft": "Plane-wave PAW DFT in our DFT code, with a cutoff of 570 eV (around which the plane waves fade out), the Γ point alone, Gaussian smearing of 0.02 eV and a dipole correction. Each gas is one molecule in a box, at the same cutoff. Structures were converged on r²SCAN+rVV10's own forces, to 0.03 eV/Å unless a doubt says otherwise, by our optimiser, in which a learned potential only chooses the next point. Each energy is then a single point with a search for lower electronic states, magnetic ones included. The values in HSE06-D3(BJ), rev-vdW-DF2, RPBE and ωB97M-V are such single points on r²SCAN+rVV10's structures, and not those methods' own minima or saddles. RPBE has no dispersion term, so can put a state that dispersion binds, as it does a large adsorbed molecule, far too high.", "search": "Each changed surface was searched with the potential PET-MAD-S 1.6, learned from r²SCAN without spin, with D3(BJ) added, in 432 to 816 relaxations from random starts, short hot dynamics, ligands placed anew and hops of anions. Only forms in which every ligand is whole and bonded to the reacting atom, and no other metal atom has moved by over 1.6 Å, were counted. Those counts include a deeper search, from new starts and with more moves of anions, for the surface with 3 hfac on its Sn atom and 3 F fewer, the surface with 4 hfac on its Sn atom and 4 F fewer and the surface without its Sn atom and 4 F. The vacancy was also searched without the limit on moves, which gained 0.1 eV at most. More starts were then made from these states' forms and their relatives' (with other ligands, or more or fewer, on this slab or a like one), and most were first relaxed and ranked with a second learned potential. Such a start led DFT to the given form of [the surface with 3 hfac on its Sn atom and 3 F fewer] and [the surface with 4 hfac on its Sn atom and 4 F fewer]. This record's counts and times leave out that ranking, and the starts that weren't kept. Molecules' shapes and spins were searched with the learned potential OrbMol-v2. DFT relaxed the lowest one or few of each, and its own lowest is given. A lower form may exist."}, "known_errors": ["This sort missed our check against the temperatures at which chlorosilanes and TiCl₄ begin to etch fluoride powders, which tests only an order. Over 17 cases, the energy of an atom's whole removal from one flat face in r²SCAN+rVV10 put 28 of 38 like pairs (74%) in the measured order, where the mark was 75% and chance gives 50%. Those cases rest on seven slabs, and no other ligand or sort of surface was tested.", "A search with twice the effort and another seed led DFT to a form of one of the changed surfaces over 0.1 eV lower in 11 of 46 repeated cases (by up to 1.33 eV). Those repeats were made without any deeper search. On halides, slabs with 1.5 to 2.1 times the atoms changed 12 cases' energies by 0.076 eV on average (2.1% of their mean size), and by at most 0.22. VASP, on the same structures and where it found the same total moments, changed 26 cases' energies by 0.035 eV on average (1.3% of their mean size), and by at most 0.18. A finer k-mesh changed 24 cases' energies by 0.007 eV on average (0.2% of their mean size), and by at most 0.08.", "With two or more ligands on the atom, one search alone can miss a far lower form. ", "Molecules and crystals passed our check of the changes between like cases, against measured or tabulated enthalpies, which include the vibrations that these energies lack. r²SCAN+rVV10's mean errors, with their shares of the enthalpies' mean size, were 0.17 eV (5%) for 19 sublimations of halides, 0.10 eV (9%) for 13 gaseous dimers and adducts, 0.31 eV (33%) for 9 gas reactions that each exchange two to four F for Cl (half of it from InF₃ alone) and 0.33 eV (35%) for 4 reactions that form gaseous acetylacetonates. In the first two groups its values mostly lie above the enthalpies. On r²SCAN+rVV10's structures the four shares were 4, 8, 50 and 52% in HSE06-D3(BJ); 11, 10, 39 and 46% in rev-vdW-DF2; 43, 42, 41 and 53% in RPBE; 4, 5, 35 and 24% in ωB97M-V.", "Energies are electronic ones, extrapolated to no smearing, with no zero-point, thermal or entropy terms and no spin–orbit coupling. They hold for this slab and coverage, and the slab's size wasn't varied for this case.", "These are differences between minima. No barrier was calculated, nor any decomposition of the ligands, and each gas is the one written molecule, though some would condense or form larger ones."], "doubts": ["Binding on this face changes with the number of layers. On the bare slab, split water is bound about 0.1 eV (6%) more weakly than with five or six.", "Some of these results are doubtful; see the notes after them."], "values": [{"quantity": "energy to take up the last ligand from its acid", "definition": "[the surface with 3 hfac on its Sn atom and 3 F fewer] + Hhfac → [the surface with 4 hfac on its Sn atom and 4 F fewer] + HF", "eV": {"r²SCAN+rVV10": 1.0, "HSE06-D3(BJ)": 1.5, "rev-vdW-DF2": 1.15, "RPBE": 3.0, "ωB97M-V": 1.03}, "agreement": "The 4 methods with dispersion agree on the sign, and span 0.50 eV, or 50% of r²SCAN+rVV10's value. RPBE, without dispersion, has the same sign as r²SCAN+rVV10."}, {"quantity": "energy for the atom to leave with its ligands", "definition": "[the surface with 4 hfac on its Sn atom and 4 F fewer] → [the surface without its Sn atom and 4 F] + Sn(hfac)₄", "eV": {"r²SCAN+rVV10": 3.29, "HSE06-D3(BJ)": 2.49, "rev-vdW-DF2": 1.94, "ωB97M-V": 3.44}}, {"quantity": "energy for the atom to leave as its plain halide", "definition": "[the starting surface] → [the surface without its Sn atom and 4 F] + SnF₄", "eV": {"r²SCAN+rVV10": 5.96, "HSE06-D3(BJ)": 5.73, "rev-vdW-DF2": 4.69, "RPBE": 2.67, "ωB97M-V": 5.98}, "agreement": "The 4 methods with dispersion agree on the sign, and span 1.29 eV, or 22% of r²SCAN+rVV10's value. RPBE, without dispersion, has the same sign as r²SCAN+rVV10."}, {"quantity": "energy of the whole removal from this site", "definition": "[the starting surface] + 4 Hhfac → [the surface without its Sn atom and 4 F] + Sn(hfac)₄ + 4 HF", "eV": {"r²SCAN+rVV10": 5.51, "HSE06-D3(BJ)": 5.64, "rev-vdW-DF2": 4.65, "RPBE": 4.24, "ωB97M-V": 5.52}, "agreement": "The 4 methods with dispersion agree on the sign, and span 0.99 eV, or 18% of r²SCAN+rVV10's value. RPBE, without dispersion, has the same sign as r²SCAN+rVV10."}], "notes": ["In the search for the surface with 3 hfac on its Sn atom and 3 F fewer, the learned potential met a form 1.42 eV below the given one, in which a ligand was no longer bonded to the reacting atom, and which DFT didn't calculate. That form was passed over, so the state may be metastable.", "With 3 hfac, 2 of the surface's own O have changed site. That state's energy includes this, on which the methods can differ much.", "With 3 hfac, the Sn atom has moved 6.3 Å from its site, and is already partly removed.", "In the search for the surface with 4 hfac on its Sn atom and 4 F fewer, the learned potential met a form 0.59 eV below the given one, in which a ligand was no longer bonded to the reacting atom, and which DFT didn't calculate. That form was passed over, so the state may be metastable.", "With 4 hfac, 2 of the surface's own O have changed site. That state's energy includes this, on which the methods can differ much.", "With 4 hfac, the Sn atom has moved 5.6 Å from its site, and is already partly removed."], "states": {"about": "All of these are r²SCAN+rVV10's, unless a key names another method. An atom's number is its place in the cell, and a bonded neighbour is any atom within about 1.3 times the sum of the covalent radii. A slab's gap and edges are those of the whole thin slab at its k-points, surface states and underside included, so they aren't the material's own. Where a molecule has no bound empty level, its LUMO is a state of its box. The dipole is the whole cell's, and is positive where its positive end is on top. Numbers differ from state to state. Positions are those of the reacting atom, its ligands and their bonded neighbours, or of the atoms around a vacancy, with the vacuum along +z.", "each": [{"state": "the starting surface", "formula": "Sn₄₈O₈₄F₂₄", "bonded_neighbours_Å": {"Sn139": "F151 1.90, O109 2.09, O123 2.09, O131 2.09, O127 2.09, O121 2.09"}, "bonds_that_tie_it_to_the_surface_Å": {"Sn139": [2.09, 2.09, 2.09, 2.09, 2.09]}, "bader_charges_e": {"Sn139": 2.65}, "gap_eV": {"r²SCAN+rVV10": 2.17, "HSE06-D3(BJ)": 3.29}, "band_edges_from_the_vacuum_eV": {"r²SCAN+rVV10": {"highest_filled": -9.93, "lowest_empty": -7.76}, "HSE06-D3(BJ)": {"highest_filled": -10.93, "lowest_empty": -7.64}}, "dipole_e_Å": -0.01, "positions_Å": "O109 7.16 0.92 16.07; O121 9.24 0.74 18.04; O123 6.62 -1.09 18.04; O127 5.08 1.10 18.04; O131 7.70 2.94 18.04; Sn139 7.16 0.92 18.15; F151 7.16 0.92 20.05"}, {"state": "the surface with 3 hfac on its Sn atom and 3 F fewer", "formula": "Sn₄₈C₁₅H₃O₉₀F₃₉", "other_starts_relaxed_by_dft_lie_higher_by_eV": [0.82, 0.9, 1.17, 1.68, 1.68, 1.76, 2.11], "bonded_neighbours_Å": {"Sn139": "O123 1.99, O182 2.01, O166 2.02, O180 2.06, O168 2.07, F152 2.07"}, "bonds_that_tie_it_to_the_surface_Å": {"Sn139": [1.99, 2.07]}, "ligands'_bonds_to_metal_atoms_Å": ["hfac: O154–Sn140 2.26, O166–Sn139 2.02", "hfac: O168–Sn139 2.07, O180–Sn139 2.06", "hfac: O182–Sn139 2.01, O194–Sn142 2.14"], "rise_from_its_starting_place_Å": 2.92, "bader_charges_e": {"Sn139": 2.72, "O154": -1.2, "O166": -1.25, "O168": -1.2, "O180": -1.2, "O182": -1.26, "O194": -1.23, "sum over the ligands": -2.02}, "gap_eV": {"r²SCAN+rVV10": 1.74, "HSE06-D3(BJ)": 2.76}, "dipole_e_Å": 1.76}, {"state": "the surface with 4 hfac on its Sn atom and 4 F fewer", "formula": "Sn₄₈C₂₀H₄O₉₂F₄₄", "other_starts_relaxed_by_dft_lie_higher_by_eV": [1.3, 1.36, 1.47, 1.52], "bonded_neighbours_Å": {"Sn139": "O131 1.99, O179 2.06, O153 2.13, O193 2.14, O195 2.16, O167 2.19, O207 2.22"}, "bonds_that_tie_it_to_the_surface_Å": {"Sn139": [1.99]}, "ligands'_bonds_to_metal_atoms_Å": ["hfac: O153–Sn139 2.13, O165–Sn144 2.20", "hfac: O167–Sn139 2.19, O179–Sn139 2.06", "hfac: O181–Sn141 2.13, O193–Sn139 2.14", "hfac: O195–Sn139 2.16, O207–Sn139 2.22"], "rise_from_its_starting_place_Å": 3.25, "bader_charges_e": {"Sn139": 2.69, "O153": -1.22, "O165": -1.22, "O167": -1.18, "O179": -1.21, "O181": -1.25, "O193": -1.24, "O195": -1.19, "O207": -1.22, "sum over the ligands": -2.79}, "gap_eV": {"r²SCAN+rVV10": 1.65, "HSE06-D3(BJ)": 2.35}, "band_edges_from_the_vacuum_eV": {"r²SCAN+rVV10": {"highest_filled": -7.18, "lowest_empty": -5.54}, "HSE06-D3(BJ)": {"highest_filled": -7.7, "lowest_empty": -5.35}}, "dipole_e_Å": 1.62, "positions_Å": "O131 6.35 -3.81 19.44; Sn139 6.15 -3.55 21.40; Sn141 8.39 -6.41 18.14; Sn144 5.86 -8.39 18.17; O153 6.65 -5.55 21.95; C154 6.50 -6.41 22.86; C155 6.65 -5.94 24.33; F156 5.51 -5.36 24.74; F157 7.65 -5.06 24.44; F158 6.91 -6.95 25.16; C159 6.26 -7.76 22.69; C160 6.02 -8.49 21.52; C161 5.90 -10.01 21.86; F162 6.99 -10.42 22.50; F163 4.85 -10.20 22.70; F164 5.71 -10.77 20.80; O165 5.90 -8.07 20.34; H166 6.28 -8.35 23.59; O167 6.84 -1.48 21.18; C168 6.54 -0.55 21.96; C169 6.37 0.83 21.30; F170 6.39 1.83 22.18; F171 7.25 1.07 20.35; F172 5.14 0.81 20.74; C173 6.24 -0.67 23.33; C174 6.08 -1.89 23.93; C175 5.73 -1.98 25.42; F176 6.63 -2.73 26.06; F177 4.52 -2.54 25.57; F178 5.70 -0.77 26.00; O179 6.15 -3.06 23.40; H180 6.07 0.23 23.91; O181 8.56 -6.49 20.26; C182 9.22 -6.50 21.33; C183 9.65 -7.88 21.88; F184 8.92 -8.87 21.36; F185 10.94 -8.12 21.63; F186 9.49 -7.93 23.22; C187 9.63 -5.44 22.12; C188 9.24 -4.11 21.98; C189 10.03 -3.03 22.73; F190 10.96 -3.53 23.57; F191 10.64 -2.23 21.87; F192 9.19 -2.28 23.47; O193 8.29 -3.64 21.30; H194 10.35 -5.66 22.90; O195 4.40 -4.76 21.76; C196 3.37 -4.46 22.42; C197 2.53 -5.69 22.83; F198 1.89 -6.16 21.76; F199 3.31 -6.66 23.32; F200 1.62 -5.38 23.76; C201 2.89 -3.19 22.69; C202 3.40 -2.15 21.93; C203 2.67 -0.80 22.01; F204 3.30 -0.02 22.92; F205 1.41 -0.94 22.41; F206 2.70 -0.17 20.85; O207 4.42 -2.17 21.18; H208 1.99 -3.05 23.27"}, {"state": "Hhfac", "formula": "C₅H₂O₂F₆", "bonded_neighbours_Å": {"H1": "O14 1.01"}, "bader_charges_e": {"H1": 0.65, "O14": -1.16}}, {"state": "HF", "formula": "HF", "bonded_neighbours_Å": {"H1": "F2 0.92"}, "bader_charges_e": {"H1": 0.72, "F2": -0.72}}, {"state": "the surface without its Sn atom and 4 F", "formula": "Sn₄₇O₈₄F₂₀", "other_starts_relaxed_by_dft_lie_higher_by_eV": [0.21, 0.46], "bonded_neighbours_Å": {"O109": "Sn85 1.97, Sn90 1.98", "O121": "Sn135 1.94, Sn143 1.95", "O131": "Sn136 1.94, Sn143 1.95", "O123": "Sn139 1.95, Sn133 1.95", "O127": "Sn139 1.95, Sn134 1.95", "Sn139": "O123 1.95, O127 1.95, O110 2.01, O126 2.16, O129 2.16", "Sn143": "O131 1.95, O121 1.95, O111 2.01, O122 2.11, O132 2.11", "Sn133": "O123 1.95, O128 2.04, O117 2.05, O115 2.06, F144 2.09, F149 2.15"}, "gap_eV": {"r²SCAN+rVV10": 1.68, "HSE06-D3(BJ)": 2.74}, "dipole_e_Å": 1.01, "positions_Å": "O109 7.17 0.92 16.01; O121 9.44 0.78 18.42; O123 6.51 -1.29 18.44; O127 4.86 1.07 18.44; O131 7.81 3.11 18.42; Sn133 7.75 -2.73 18.02; Sn139 4.66 -0.83 18.03; Sn143 9.67 2.67 18.02"}, {"state": "Sn(hfac)₄", "formula": "SnC₂₀H₄O₈F₂₄", "other_starts_relaxed_by_dft_lie_higher_by_eV": [0.04], "bonded_neighbours_Å": {"Sn1": "8 O at 2.14 to 2.20"}, "bader_charges_e": {"Sn1": 2.7, "O2": -1.19, "O14": -1.18, "O16": -1.2, "O28": -1.19, "O30": -1.19, "O42": -1.2, "O44": -1.19, "O56": -1.18}, "homo_lumo_gap_eV": {"r²SCAN+rVV10": 3.23, "HSE06-D3(BJ)": 4.07}, "positions_Å": "Sn1 10.66 11.38 11.18; O2 10.27 9.64 9.91; C3 10.82 8.51 9.95; C4 10.28 7.56 8.87; F5 8.96 7.41 9.00; F6 10.53 8.08 7.66; F7 10.85 6.35 8.92; C8 11.81 8.06 10.81; C9 12.37 8.88 11.79; C10 13.49 8.32 12.69; F11 14.59 9.05 12.56; F12 13.79 7.05 12.39; F13 13.10 8.36 13.97; O14 12.10 10.08 12.08; H15 12.18 7.06 10.71; O16 9.41 10.00 12.27; C17 8.46 10.18 13.08; C18 8.09 8.90 13.84; F19 7.76 7.93 12.98; F20 7.07 9.09 14.68; F21 9.15 8.48 14.55; C22 7.76 11.35 13.32; C23 8.07 12.51 12.61; C24 7.30 13.80 12.91; F25 6.27 13.61 13.74; F26 6.83 14.34 11.78; F27 8.13 14.69 13.48; O28 8.96 12.66 11.73; H29 6.97 11.36 14.05; O30 11.01 11.95 13.28; C31 11.18 13.09 13.79; C32 11.02 13.08 15.32; F33 11.31 14.26 15.87; F34 9.75 12.77 15.63; F35 11.82 12.16 15.87; C36 11.46 14.29 13.14; C37 11.59 14.31 11.76; C38 11.94 15.63 11.06; F39 10.97 15.95 10.20; F40 13.08 15.50 10.37; F41 12.09 16.65 11.92; O42 11.47 13.35 10.95; H43 11.59 15.19 13.71; O44 12.38 11.27 9.84; C45 12.43 11.57 8.62; C46 13.83 11.32 8.02; F47 14.75 12.02 8.68; F48 14.14 10.02 8.13; F49 13.90 11.66 6.73; C50 11.42 12.04 7.80; C51 10.12 12.24 8.27; C52 9.05 12.76 7.29; F53 8.04 11.88 7.23; F54 9.53 12.93 6.05; F55 8.57 13.93 7.72; O56 9.66 12.07 9.43; H57 11.63 12.24 6.76"}, {"state": "SnF₄", "formula": "SnF₄", "bonded_neighbours_Å": {"Sn1": "F5 1.88, F4 1.88, F2 1.88, F3 1.88"}, "bader_charges_e": {"Sn1": 2.72, "F5": -0.68}}]}, "notes_on_the_results": {"doubts": ["In the surface with 3 hfac on its Sn atom and 3 F fewer the ligands come within 2.8 Å of their periodic images, so its energy is that of a crowded layer.", "In the surface with 4 hfac on its Sn atom and 4 F fewer the ligands come within 2.6 Å of their periodic images, so its energy is that of a crowded layer."]}, "run_times": ["r²SCAN+rVV10 relaxation in our DFT code, with the learned potential PET-MAD choosing the steps, 19 runs (151 to 208 atoms): 72 to 698 s each on 16 vCPUs (AMD EPYC, AMD EPYC 9755, Intel Xeon).", "r²SCAN+rVV10 single point in our DFT code, with a search for lower electronic states, 19 runs (151 to 208 atoms): 98 to 460 s each on 16 vCPUs (AMD EPYC, AMD EPYC 9755, Intel Xeon, Intel Xeon 6975P-C).", "search for low forms with the learned potential PET-MAD and D3(BJ), 11 runs (151 to 208 atoms): 2,344 to 8,660 s each on 16 vCPUs (AMD EPYC, Intel Xeon).", "search for low forms with the learned potential PET-MAD and D3(BJ) (156 atoms): 2,001 s on 32 vCPUs (Intel Xeon).", "rev-vdW-DF2 single point in our DFT code, with a search for lower electronic states, 5 runs (151 to 208 atoms): 67 to 285 s each on 16 vCPUs (AMD EPYC, AMD EPYC 9755, Intel Xeon).", "RPBE single point in our DFT code, with a search for lower electronic states, 5 runs (151 to 208 atoms): 55 to 189 s each on 16 vCPUs (AMD EPYC, AMD EPYC 9755, Intel Xeon).", "HSE06-D3(BJ) single point in our DFT code, with a search for lower electronic states (156 atoms): 15 s on one H200.", "ωB97M-V single point in our DFT code, with a search for lower electronic states (156 atoms): 35 s on one H200.", "HSE06-D3(BJ) single point in our DFT code, with a search for lower electronic states, 2 runs (195 to 208 atoms): 24 s each on one H100.", "ωB97M-V single point in our DFT code, with a search for lower electronic states, 2 runs (195 to 208 atoms): 46 to 48 s each on one H100.", "search for a molecule's low forms with the learned potential OrbMol-v2, 4 runs (2 to 57 atoms): 13 to 545 s each on 8 vCPUs (AMD EPYC).", "r²SCAN+rVV10 relaxation of a molecule in our DFT code, with the learned potential OrbMol-v2 choosing the steps, 5 runs (2 to 57 atoms): 12 to 310 s each on 16 vCPUs (AMD EPYC).", "r²SCAN+rVV10 single point of a molecule in our DFT code, with a search for lower electronic states, 2 runs (15 to 57 atoms): 29 to 273 s each on 16 vCPUs (AMD EPYC, Intel Xeon).", "rev-vdW-DF2 single point of a molecule in our DFT code, with a search for lower electronic states, 2 runs (15 to 57 atoms): 20 to 136 s each on 16 vCPUs (AMD EPYC, Intel Xeon).", "RPBE single point of a molecule in our DFT code, with a search for lower electronic states, 2 runs (15 to 57 atoms): 13 to 41 s each on 16 vCPUs (AMD EPYC).", "HSE06-D3(BJ) single point of a molecule in our DFT code, with a search for lower electronic states, 2 runs (5 to 15 atoms): 10 to 19 s each on one H200.", "ωB97M-V single point of a molecule in our DFT code, with a search for lower electronic states, 2 runs (5 to 15 atoms): 13 to 22 s each on one H200.", "r²SCAN+rVV10 single point of a molecule in our DFT code, with a search for lower electronic states, 2 runs (2 to 5 atoms): 32 to 35 s each on 8 vCPUs (AMD EPYC).", "rev-vdW-DF2 single point of a molecule in our DFT code, with a search for lower electronic states, 2 runs (2 to 5 atoms): 18 to 20 s each on 8 vCPUs (AMD EPYC).", "RPBE single point of a molecule in our DFT code, with a search for lower electronic states, 2 runs (2 to 5 atoms): 9 to 10 s each on 8 vCPUs (AMD EPYC).", "HSE06-D3(BJ) single point of a molecule in our DFT code, with a search for lower electronic states (2 atoms): 19 s on 8 vCPUs (AMD EPYC).", "ωB97M-V single point of a molecule in our DFT code, with a search for lower electronic states (2 atoms): 66 s on 8 vCPUs (AMD EPYC).", "HSE06-D3(BJ) single point in our DFT code, with a search for lower electronic states, 2 runs (151 atoms): 732 to 964 s each on 16 vCPUs (AMD EPYC, Intel Xeon).", "ωB97M-V single point in our DFT code, with a search for lower electronic states, 2 runs (151 atoms): 1,204 to 1,850 s each on 16 vCPUs (AMD EPYC, Intel Xeon).", "a run of our DFT code that needed more memory, 2 runs (57 atoms): 93 to 430 s each on 16 vCPUs (AMD EPYC, Intel Xeon).", "r²SCAN+rVV10 single point of a molecule in our DFT code, with a search for lower electronic states (57 atoms): 746 s on 32 vCPUs (Intel Xeon).", "HSE06-D3(BJ) single point of a molecule in our DFT code, with a search for lower electronic states (57 atoms): 302 s on 16 vCPUs (AMD EPYC).", "ωB97M-V single point of a molecule in our DFT code, with a search for lower electronic states (57 atoms): 589 s on 32 vCPUs (AMD EPYC 9755)."]}